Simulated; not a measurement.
{"material": "amorphous SiO₂/largely crystalline HfO₂ with an oxide layer of 75% Pr and 25% Zr", "family": "dipole layers between amorphous silica and largely crystalline hafnia", "design": {"dopant": "Zr", "codopant": "Pr", "share": 75}, "added_cations_1e14_per_cm2": {"Pr": 5.44, "Zr": 1.81}, "method": "Learned potentials made this structure. NEP89 quenched the two films, and PET-MAD relaxed them, and then, with every mass set to 25 u, melted the middle of the stack at 5000 K, held it at 3200 K for 4.5 ps, cooled it to 1400 K in 9 ps and then to 100 K, and relaxed it. r²SCAN in our DFT code at 500 eV (PAW, Γ point, dipole correction) then relaxed it for up to 12 steps, towards 0.12 eV/Å. Atoms tagged 0 stayed where the potentials put them, and those tagged 2 moved as one body. The undoped stacks' and crystalline oxides' values were calculated beforehand in our DFT code, with the same PAW files. A threshold shift is the vacuum step of a blank, which is the same stack with a layer of HfO₂, less this stack's. The learned potential is poor for open 4f shells, so it melted La in place of Pr, and only the DFT relaxation tells the two apart. There Pr is trivalent, with its 4f electrons held in the core, so their levels are left out of the gap.", "check_against_measurements": "This method missed its check: for six elements, differences between mean shifts were 0.32 V off, where 0.25 was allowed and predicting no change gives 0.44. That supports a large change's direction, and not its size. The other quantities are unchecked. No measured shift was compared for Pr. No measured shift was compared for Zr.", "limits": "There is no silicon channel, gate metal or fixed charge, and the layer was put at the interface by hand. The potentials have no explicit long-range electrostatics. PET-MAD's energies favour large dipoles more than r²SCAN's do, so it probably exaggerates differences between layers. The slab's free faces can set its gap. The melt's height is fixed by an assumed volume for each oxide, which the added thickness mostly repeats.", "note": "This is one small glass. Its step scatters from glass to glass by 0.6 to 1.2 V, depending on the layer, so only the mean of many is a prediction. A state's shares are as our DFT code divides it among the atoms, and another division would give other shares.", "caution": "Some of these results are doubtful; see the notes after them.", "zero_of_the_shifts": "The blank only adds HfO₂ to HfO₂, which should shift nothing, yet its vacuum step lies 0.26 ± 0.05 V from that of the stack with no layer, for an unknown cause. So the zero of these shifts is unsure by about that much, and those from the blank were mostly more negative than the measured ones.", "threshold_shift_of_all_cells_V": {"mean": -0.411, "standard_error": 0.062, "cells": 128, "mean_from_the_stack_with_no_layer": -0.146}, "r2SCAN": {"vacuum_step_hafnia_less_silica_eV": -0.855, "slab_gap_eV": 4.191, "highest_filled_state_shares": {"Si": 0.03, "O": 0.94, "Hf": 0.01, "Pr": 0.01, "Zr": 0.0}, "lowest_empty_state_shares": {"Si": 0.0, "O": 0.4, "Hf": 0.6, "Pr": 0.0, "Zr": 0.0}, "threshold_shift_V": -1.228, "largest_force_left_eV_per_angstrom": 0.073, "dopants": {"Pr": {"effective_coordination_number": 5.24, "oxygen_bond_angstrom": 2.382, "share_of_its_oxygens_on_Si": 0.58, "share_of_its_oxygens_on_Hf": 0.46}, "Zr": {"effective_coordination_number": 5.78, "oxygen_bond_angstrom": 2.099, "share_of_its_oxygens_on_Si": 0.2, "share_of_its_oxygens_on_Hf": 0.8}}, "Si_O_Si_bridges": 39, "oxygens_on_one_Si": 18, "O_O_bonds": 0}, "structure_from_the_learned_potentials": {"cell_angstrom": [10.5, 10.5, 29.0], "elements": "Si Si Si O O Si O Si O O O O O Si O Si O Si O O O Si O O Si O O O O O Si Si Si O Si Si O Si O O O O Si O Si O O O O O Si Si O O O Si Si O O O Si O O Si O O O O O O O O Hf O O O Hf O O O O O O O O O O O Hf Hf O O O O Hf O Hf Hf Hf Hf Hf O O O O Hf O Hf O Hf Hf O O O O Hf O O Hf O Hf Hf Hf O O Hf Hf O Hf Hf O O O O Hf O O O O O O O O O Pr O O O Pr O O O O Pr Pr Zr O Pr O Pr O Zr O O O", "tags": "100000100111101010100010000011111100110000011010001111111110111101101000122212212212222111111221112121211212122211211122211221112212212111221221111111111111111111111", "positions_angstrom": [[4.268, 5.075, 11.424], [4.351, 6.326, 8.696], [2.448, 8.462, 7.847], [2.838, 4.144, 6.007], [7.627, 9.33, 5.149], [5.653, 1.527, 7.596], [5.226, 0.66, 8.934], [7.677, 0.293, 5.843], [6.146, 0.677, 6.277], [4.342, 0.772, 16.395], [8.363, 5.546, 12.371], [3.841, 6.114, 10.207], [3.84, 5.24, 16.216], [7.079, 5.138, 5.949], [8.919, 9.727, 12.189], [1.261, 4.443, 6.256], [1.689, 3.706, 10.44], [0.442, 7.311, 6.197], [3.599, 10.104, 10.895], [1.574, 8.473, 6.463], [0.241, 3.421, 5.455], [9.214, 2.897, 5.772], [5.847, 5.376, 11.614], [8.537, 1.519, 5.113], [8.112, 7.9, 5.779], [5.745, 7.101, 8.537], [7.882, 7.853, 7.4], [10.353, 6.924, 7.648], [9.774, 3.79, 9.793], [0.949, 9.861, 11.4], [0.206, 7.365, 9.213], [10.18, 8.845, 11.686], [7.396, 5.2, 11.151], [0.651, 6.002, 9.944], [7.291, 6.694, 8.389], [4.309, 4.074, 6.685], [5.073, 3.194, 15.317], [5.784, 8.525, 13.789], [3.362, 9.729, 8.195], [4.557, 2.524, 6.997], [8.149, 4.062, 5.387], [8.451, 0.153, 7.261], [8.473, 1.536, 8.13], [9.736, 8.188, 10.218], [3.72, 0.24, 9.392], [7.405, 5.312, 7.541], [1.46, 8.375, 9.101], [3.285, 7.091, 7.761], [7.002, 2.208, 8.199], [9.685, 7.836, 5.345], [3.578, 3.608, 15.792], [8.933, 2.772, 10.71], [7.767, 6.216, 9.869], [4.538, 7.518, 14.14], [9.423, 2.285, 12.141], [2.348, 10.42, 11.99], [2.785, 2.599, 10.779], [8.789, 1.396, 9.738], [2.319, 1.592, 12.005], [4.376, 4.826, 8.12], [0.51, 6.99, 16.374], [6.328, 8.545, 12.286], [3.292, 5.411, 12.631], [0.672, 4.467, 9.456], [0.984, 4.418, 7.876], [2.89, 1.629, 9.465], [4.136, 3.444, 11.078], [9.368, 2.627, 7.37], [2.578, 9.739, 13.426], [7.318, 6.586, 5.214], [1.026, 5.926, 5.619], [5.529, 4.662, 5.759], [1.345, 10.104, 19.717], [3.866, 6.541, 22.065], [6.353, 1.294, 23.824], [3.866, 10.04, 22.067], [6.727, 3.021, 19.751], [6.395, 6.541, 21.867], [1.148, 6.537, 21.888], [5.252, 4.853, 20.174], [6.352, 4.792, 23.821], [3.554, 1.287, 23.885], [0.011, 4.889, 20.235], [8.793, 8.288, 23.887], [1.108, 4.787, 23.844], [6.353, 8.297, 23.817], [9.122, 3.034, 22.073], [7.82, 9.704, 17.769], [6.808, 10.12, 19.782], [4.009, 8.388, 18.621], [5.279, 8.217, 20.183], [8.216, 6.507, 18.271], [0.373, 6.389, 17.967], [6.395, 10.048, 21.863], [2.405, 6.538, 23.468], [0.308, 1.114, 15.59], [1.486, 6.592, 19.794], [4.035, 4.832, 18.47], [10.24, 1.286, 22.368], [9.201, 8.328, 18.368], [7.646, 10.039, 23.452], [3.003, 6.634, 18.411], [1.149, 10.039, 21.887], [7.228, 1.326, 16.145], [2.81, 10.03, 18.183], [2.404, 3.036, 23.467], [0.403, 5.851, 15.212], [10.237, 4.785, 22.37], [7.806, 8.344, 19.962], [7.646, 6.538, 23.454], [2.404, 10.038, 23.468], [9.122, 10.036, 22.071], [10.485, 8.156, 20.102], [5.287, 1.382, 20.212], [6.397, 3.037, 21.865], [1.194, 2.996, 19.794], [1.776, 7.92, 15.979], [5.487, 6.433, 18.098], [7.645, 3.035, 23.454], [3.553, 8.288, 23.884], [4.984, 4.79, 22.348], [5.283, 6.691, 15.964], [6.725, 6.537, 19.761], [1.15, 3.032, 21.885], [3.868, 3.039, 22.069], [9.28, 4.82, 18.605], [6.95, 3.39, 16.038], [9.627, 7.855, 16.349], [4.983, 8.292, 22.346], [4.985, 1.29, 22.348], [7.828, 1.325, 19.6], [1.109, 8.289, 23.845], [8.792, 4.785, 23.885], [7.84, 4.752, 20.071], [10.238, 8.288, 22.37], [2.503, 4.608, 19.762], [0.075, 1.265, 20.246], [7.942, 3.459, 17.871], [1.109, 1.29, 23.845], [8.795, 1.284, 23.886], [8.658, 3.638, 15.054], [9.123, 6.538, 22.075], [3.552, 4.79, 23.883], [2.49, 8.385, 20.081], [8.621, 6.334, 14.413], [5.741, 10.135, 14.169], [6.791, 5.43, 15.744], [0.088, 7.731, 12.784], [7.06, 0.116, 11.959], [5.4, 10.178, 18.38], [7.505, 3.579, 10.801], [6.802, 8.012, 15.017], [0.081, 3.256, 18.164], [2.196, 10.294, 15.764], [9.301, 1.278, 17.458], [4.125, 1.39, 18.369], [5.44, 3.119, 18.203], [2.163, 7.036, 13.633], [2.357, 3.268, 14.84], [0.169, 2.874, 14.136], [4.688, 8.501, 16.658], [6.063, 10.186, 16.281], [0.102, 9.885, 18.153], [2.519, 1.495, 19.627], [3.156, 3.139, 17.379]]}, "structure_after_r2SCAN": {"cell_angstrom": [10.5, 10.5, 29.0], "elements": "Si Si Si O O Si O Si O O O O O Si O Si O Si O O O Si O O Si O O O O O Si Si Si O Si Si O Si O O O O Si O Si O O O O O Si Si O O O Si Si O O O Si O O Si O O O O O O O O Hf O O O Hf O O O O O O O O O O O Hf Hf O O O O Hf O Hf Hf Hf Hf Hf O O O O Hf O Hf O Hf Hf O O O O Hf O O Hf O Hf Hf Hf O O Hf Hf O Hf Hf O O O O Hf O O O O O O O O O Pr O O O Pr O O O O Pr Pr Zr O Pr O Pr O Zr O O O", "tags": "100000100111101010100010000011111100110000011010001111111110111101101000122212212212222111111221112121211212122211211122211221112212212111221221111111111111111111111", "positions_angstrom": [[4.334, 5.132, 11.426], [4.351, 6.326, 8.696], [2.448, 8.462, 7.847], [2.838, 4.144, 6.007], [7.627, 9.33, 5.149], [5.653, 1.527, 7.596], [5.226, 0.676, 8.933], [7.677, 0.293, 5.843], [6.146, 0.677, 6.277], [4.61, 1.214, 15.904], [8.537, 5.517, 12.212], [3.863, 6.157, 10.213], [4.183, 5.616, 15.748], [7.079, 5.138, 5.949], [8.902, 9.819, 12.14], [1.261, 4.443, 6.256], [1.696, 3.819, 10.416], [0.442, 7.311, 6.197], [3.505, 10.193, 10.822], [1.574, 8.473, 6.463], [0.241, 3.421, 5.455], [9.214, 2.897, 5.772], [5.923, 5.412, 11.592], [8.537, 1.519, 5.113], [8.112, 7.9, 5.779], [5.745, 7.101, 8.537], [7.882, 7.853, 7.4], [10.353, 6.924, 7.648], [9.758, 3.874, 9.697], [0.872, 10.075, 11.232], [0.174, 7.428, 9.195], [10.146, 9.011, 11.555], [7.458, 5.203, 11.106], [0.61, 6.076, 9.954], [7.291, 6.694, 8.389], [4.309, 4.074, 6.685], [5.445, 3.592, 14.87], [5.962, 8.763, 13.18], [3.362, 9.729, 8.195], [4.557, 2.524, 6.997], [8.149, 4.062, 5.387], [8.451, 0.153, 7.261], [8.473, 1.536, 8.13], [9.685, 8.325, 10.098], [3.695, 0.297, 9.34], [7.405, 5.312, 7.541], [1.47, 8.384, 9.103], [3.285, 7.091, 7.761], [7.002, 2.208, 8.199], [9.685, 7.836, 5.345], [3.943, 3.965, 15.366], [9.001, 2.86, 10.663], [7.811, 6.219, 9.836], [4.681, 7.891, 13.693], [9.575, 2.403, 12.052], [2.264, 10.593, 11.852], [2.816, 2.715, 10.675], [8.819, 1.435, 9.73], [2.303, 1.75, 11.905], [4.376, 4.826, 8.12], [0.898, 7.36, 15.984], [6.191, 8.946, 11.616], [3.394, 5.474, 12.645], [0.663, 4.558, 9.436], [0.984, 4.418, 7.876], [2.913, 1.727, 9.368], [4.176, 3.527, 10.985], [9.368, 2.627, 7.37], [2.546, 9.926, 13.267], [7.318, 6.586, 5.214], [1.026, 5.926, 5.619], [5.529, 4.662, 5.759], [1.772, 10.54, 19.246], [4.311, 7.017, 21.582], [6.798, 1.771, 23.341], [4.311, 10.517, 21.583], [7.148, 3.483, 19.281], [6.84, 7.018, 21.384], [1.593, 7.013, 21.405], [5.685, 5.292, 19.691], [6.797, 5.269, 23.338], [3.998, 1.763, 23.402], [0.446, 5.34, 19.773], [9.238, 8.765, 23.404], [1.552, 5.264, 23.361], [6.798, 8.774, 23.334], [9.567, 3.51, 21.589], [8.28, 10.173, 17.381], [7.234, 10.547, 19.289], [4.462, 8.823, 18.137], [5.731, 8.705, 19.694], [8.652, 6.957, 17.823], [0.79, 6.798, 17.558], [6.84, 10.524, 21.38], [2.85, 7.014, 22.984], [0.52, 1.517, 15.196], [1.939, 7.045, 19.327], [4.456, 5.291, 18.005], [10.685, 1.762, 21.884], [9.63, 8.794, 17.917], [8.091, 10.515, 22.969], [3.425, 7.089, 17.929], [1.594, 10.515, 21.403], [7.58, 1.752, 15.749], [3.256, 10.473, 17.747], [2.849, 3.513, 22.984], [0.823, 6.184, 14.863], [10.682, 5.262, 21.887], [8.254, 8.782, 19.521], [8.09, 7.015, 22.971], [2.849, 10.514, 22.985], [9.567, 10.513, 21.587], [10.941, 8.663, 19.625], [5.683, 1.877, 19.721], [6.842, 3.513, 21.381], [1.636, 3.458, 19.308], [2.164, 8.288, 15.618], [5.881, 6.887, 17.639], [8.09, 3.512, 22.97], [3.998, 8.764, 23.4], [5.429, 5.267, 21.865], [5.634, 7.056, 15.444], [7.16, 6.988, 19.274], [1.595, 3.509, 21.402], [4.313, 3.516, 21.585], [9.699, 5.254, 18.168], [7.282, 3.803, 15.714], [10.016, 8.223, 15.914], [5.428, 8.768, 21.863], [5.43, 1.767, 21.864], [8.23, 1.767, 19.206], [1.554, 8.766, 23.361], [9.236, 5.262, 23.402], [8.267, 5.22, 19.634], [10.683, 8.765, 21.886], [2.936, 5.081, 19.306], [0.503, 1.721, 19.749], [8.37, 3.853, 17.513], [1.554, 1.766, 23.361], [9.24, 1.761, 23.403], [9.074, 4.106, 14.841], [9.568, 7.014, 21.592], [3.997, 5.266, 23.399], [2.953, 8.832, 19.615], [8.99, 6.588, 14.109], [6.082, 10.35, 13.721], [7.151, 5.81, 15.501], [0.171, 7.868, 12.566], [7.17, 0.456, 11.581], [5.81, 10.656, 17.888], [7.519, 3.561, 10.767], [7.067, 8.017, 14.148], [0.501, 3.703, 17.708], [2.336, 10.692, 15.494], [9.644, 1.736, 17.078], [4.514, 1.841, 17.93], [5.897, 3.578, 17.674], [2.374, 7.378, 13.339], [2.709, 3.439, 14.535], [0.488, 3.268, 13.816], [5.233, 8.9, 16.174], [6.292, 10.715, 15.763], [0.589, 10.331, 17.615], [2.942, 1.934, 19.187], [3.562, 3.572, 17.003]]}, "notes_on_the_results": {"known_limit": "Where our DFT code holds a lanthanide's 4f shell in the core, it uses pslibrary's PAW files with an added f projector. That projector was set by agreement with VASP, so a repeat in VASP isn't wholly independent. "}, "run_times": ["melt and quench of 2 cells with the learned potential PET-MAD, 64 runs (165 atoms): 2,134 to 5,197 s each on 4 vCPUs (AMD EPYC, Intel Xeon).", "r²SCAN relaxation in our DFT code, 128 runs (165 atoms): 143 to 984 s each on 16 vCPUs (AMD EPYC, Intel Xeon).", "HSE06 single point in our DFT code, 4 runs (165 atoms): 661 to 1,002 s each on 16 vCPUs (AMD EPYC, Intel Xeon)."]}